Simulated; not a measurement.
{"formula": "K2AlF5·H2O", "space_group": "Cmcm", "property": "refractive index and optical absorption", "method": {"name": "r²SCAN by independent particles, moved to HSE06's gap, without excitons, local fields, phonons or spin–orbit coupling", "program": "dft", "known_error": "In our tests on 54 crystals with direct gaps over 1.2 eV, it missed the refractive index measured below the gap by 3% on average, while Abbe numbers were about a quarter too high, and absorption near the edge was often only half the measured."}, "notes": ["The onsets share the error of HSE06's gap. In our tests on 19 crystals other than halides to which it gave over 6 eV, HSE06 missed the measured gap, mostly an edge of absorption, by 0.65 eV on average, and was usually too narrow.", "The remaining notes are on the crystal's structure and ground state.", "The gap in r²SCAN is typically 20 to 30% too narrow, by our tests."], "values": {"refractive_index_at_long_wavelengths": 1.4, "electronic_permittivity": 1.95, "refractive_index_at_589_nm": 1.4, "refractive_index_at_589_nm_by_polarisation": {"along a": 1.39, "along b": 1.4, "along c": 1.41}, "birefringence_at_long_wavelengths": 0.012, "birefringence_at_589_nm": 0.012, "abbe_number": 120, "onset_of_direct_absorption_at_1_per_μm_eV": 8.78, "onset_above_band_gap_eV": 0.42, "onset_of_direct_absorption_at_10_per_μm_eV": 9.96, "direct_absorption_at_589_nm_per_μm": 0, "efficiency_of_an_ideal_solar_cell_0.5_μm_thick_by_direct_absorption_percent": 0.0}, "structure": {"cell": {"a": 9.045, "b": 7.992, "c": 7.489}, "sites": [["K", "8g", 0.2161, 0.2809, 0.25], ["Al", "4a", 0, 0, 0], ["O", "4c", 0, 0.5315, 0.25], ["H", "8f", 0, 0.3938, 0.6474], ["F", "4c", 0, 0.0016, 0.25], ["F", "8e", 0.1967, 0, 0], ["F", "8f", 0, 0.2238, 0.5]], "relaxed_in": "r²SCAN", "starting_structure": "a measured one from the Crystallography Open Database"}, "ground_state": {"method": "r²SCAN", "program": "dft", "energy_above_hull_meV_per_atom": 0, "magnetic_order": "none"}, "notes_on_the_results": {"notes": ["Every transition is moved up by 1.23 eV, which makes the least direct gap 8.35 eV, as in HSE06. That is also its band gap.", "The transition across r²SCAN's least direct gap, at Γ, is forbidden or nearly so: its Kane energy 2|p|²/m is under 0.01 eV. The first transition at that point whose mean Kane energy is 1 eV or more lies 1.09 eV higher.", "Direct absorption that is under 1 per μm, but can still matter in a thick piece, begins at the least direct gap of 8.35 eV.", "Some polarisation reaches 1 per μm at 8.46 eV, and at 9.62 eV all of them do, a spread of 1.17 eV. By axis, it is first reached at 8.46 eV along a, 9.44 eV along b and 9.62 eV along c.", "Up to 15 eV, the mean ε₂, smoothed, has a peak of 1.6 at 13.5 eV."]}, "run_times": {"this_property": ["HSE06 single point with band energies (22 atoms, 3×3×3 k-mesh, bands at 5 k-points): 15 s on 16 vCPUs (AMD EPYC).", "r²SCAN single point with independent-particle optics, 2 runs (22 atoms, 60 k-points): 16 s (1 k-point for the optics, 47 empty bands) and 5.5 min (69 empty bands) on 4 vCPUs (AMD EPYC).", "Together these used 27 vCPU-minutes."]}}